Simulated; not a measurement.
{"property": "segregation of a dopant, solute or vacancy to a planar fault", "host": "Al", "host_structure": "fcc", "fault": "intrinsic stacking fault on (1 1 1)", "guest": "Li on a site of Al", "series": ["Guests on sites of Al at the intrinsic stacking fault on (1 1 1) in fcc Al"], "definition": "A segregation energy is that of the cell with the guest at a site, less that with it at the reference, 12.7 Å from the fault's middle. A negative one means that the fault binds the guest.", "method": "r²SCAN in VASP 6.6.1, with plane waves and PAW, in a fixed periodic cell of 132 sites, in which the faults lie 25 Å apart and the guest 9.8 Å from its images. The learned potential PET-MAD, which knows no charge, relaxed 15 starts, with the guest or its neighbours pushed off each site. r²SCAN relaxed every atom, from each ideal site, with no shake to break a start's symmetry. It took the PAW files Al and Li_sv, and our own optimiser moved the atoms. Any Bader charges are critic2's, on VASP's grid, and any moments are within the PAW spheres. The plane waves had a cutoff of 520 eV, with Gaussian smearing of 0.2 eV, and energies are taken to zero width. It was relaxed on 4×4×1 k-points, and its energy is on 10×10×3. Each final structure was run with and without spin, on the coarser mesh, and the lower state kept. PBEsol and RPBE repeated the main sites as single points on r²SCAN's structures, at 520 and 520 eV. The structures were scaled by 1.007 for PBEsol and 1.018 for RPBE, which brings the pure host to that functional's own volume. There is no spin–orbit coupling, and no vibration or temperature. Neighbours are listed out to 3.44 Å, or to 1.22 times the nearest one's distance if that is more. The clean fault's and the perfect crystal's values are from smaller cells, with their own meshes and cutoffs.", "known_errors": "No segregation energy has been checked directly. The changes that they imply in an intrinsic fault's energy missed their check against four measured alloys of Cu and Ag, with 5 to 10% of solute: all fell, as measured, but the median error was 75% (8 mJ/m²), and the three of Cu fell too far. Wider or longer cells, or denser k-meshes, moved the energies of ten substitutional solutes in nonmagnetic elemental metals by 0.005 eV (5%) on average, and at most by 0.02. Larger cells weren't tried in compounds. A search with three times the starts and no symmetry changed one of 13 cases drawn at random, none of them an interstitial, by over 0.01 eV. That was Ni in TiN, by 0.06, which can leave its site in several directions. A metal's expansion is an estimate, corrected by the finer mesh's stress and a guessed stiffness, and can differ by 0.05 Å from its relaxed structure's. Any checks and tests that are quoted were made in another program, our DFT code, on like cells. On six nonmagnetic solutes in metals, the two programs' segregation energies differed on average by 0.005 eV (6%) in r²SCAN, and 0.006 (9%) in PBEsol and RPBE.", "segregation_energy_on_the_site_nearest_the_fault's_middle_eV": {"r2SCAN": -0.024, "PBEsol": 0.001, "RPBE": 0.002}, "agreement": "A method is within 0.01 of zero, so the sign is unsure. They span 0.026, or 289% of their mean size.", "sites": [{"height_ang": -1.17, "segregation_energy_eV": {"r2SCAN": -0.024, "PBEsol": 0.001, "RPBE": 0.002}, "r2SCAN": {"without_the_guest": {"stacking": "hexagonal", "neighbours_ang": "6 Al at 2.821, 3 Al at 2.832, 3 Al at 2.846"}, "neighbours_ang": "6 Al at 2.820, 6 Al at 2.828", "move_off_the_site_ang": 0.02, "bader_charge_e": 0.8, "segregation_on_the_coarser_mesh_eV": 0.013}}, {"height_ang": -3.48, "segregation_energy_eV": {"r2SCAN": -0.014, "PBEsol": -0.004, "RPBE": -0.005}, "r2SCAN": {"without_the_guest": {"stacking": "cubic", "neighbours_ang": "3 Al at 2.816, 6 Al at 2.821, 3 Al at 2.832"}, "neighbours_ang": "3 Al at 2.806, 6 Al at 2.812, 3 Al at 2.822", "move_off_the_site_ang": 0.01, "bader_charge_e": 0.8, "segregation_on_the_coarser_mesh_eV": 0.01}}, {"height_ang": -5.78, "segregation_energy_eV": {"r2SCAN": 0.018}, "r2SCAN": {"without_the_guest": {"stacking": "cubic", "neighbours_ang": "3 Al at 2.816, 9 Al at 2.821"}, "neighbours_ang": "6 Al at 2.806, 6 Al at 2.811", "move_off_the_site_ang": 0.0, "bader_charge_e": 0.8, "segregation_on_the_coarser_mesh_eV": 0.006}}, {"height_ang": -10.39, "segregation_energy_eV": {"r2SCAN": -0.005}, "r2SCAN": {"without_the_guest": {"stacking": "cubic", "neighbours_ang": "12 Al at 2.822"}, "neighbours_ang": "12 Al at 2.810", "move_off_the_site_ang": 0.0, "bader_charge_e": 0.8, "segregation_on_the_coarser_mesh_eV": 0.004}}, {"height_ang": -12.69, "role": "the reference", "stands_at_eV": 0.0, "r2SCAN": {"without_the_guest": {"stacking": "cubic", "neighbours_ang": "12 Al at 2.822"}, "neighbours_ang": "12 Al at 2.810", "move_off_the_site_ang": 0.0, "bader_charge_e": 0.8}}], "change_in_the_fault's_energy_for_each_percent_of_those_sites_mJ_per_m2": {"about": "It's an estimate for dilute guests spread at random, with no segregation. One part sums the energies on the 6 atomic planes of Al nearest the fault, and is uncertain by about 0.7, from the reference alone. The other is from the clean fault's energies in our DFT code under biaxial strains of ±2%, as each per cent changes the lattice by +0.002%, taken as alike along all axes.", "r2SCAN": -1.0, "its_parts": {"from_the_sites": -1.0, "from_the_lattice": 0.0}}, "relaxation_volume_at_the_reference_from_the_cell's_pressure_r2SCAN_ang3": 0.1, "clean_fault_r2SCAN": {"energy_mJ_per_m2": 161, "expansion_along_the_normal_ang": 0.05, "volume_for_each_site_ang3": 15.9}, "perfect_crystal_r2SCAN": {"space_group": "Fm-3m (225)", "unstrained_cell_to_which_the_indices_refer": {"a_ang": 3.989, "b_ang": 3.989, "c_ang": 3.989, "alpha": 90.0, "beta": 90.0, "gamma": 90.0}, "bulk_modulus_at_fixed_shape_and_sites_GPa": 93}, "structures_r2SCAN": {"about": "The atoms are those nearest the guest, in Å from it, with z along the fault's normal.", "cell_ang": [[8.462, -4.885, 0.0], [0.0, 9.771, 0.0], [0.0, 0.0, 25.387]], "at_a_height_of_-1.17_ang": ["Li 0.000 0.000 0.000", "Al 1.418 2.437 -0.013", "Al 2.819 0.009 -0.013", "Al -1.402 -2.446 -0.013", "Al 1.402 -2.446 -0.013", "Al -2.819 0.009 -0.013", "Al -1.418 2.437 -0.013", "Al 1.404 0.811 -2.315", "Al 0.000 -1.621 -2.315", "Al -1.404 0.811 -2.315", "Al 1.415 0.817 2.309", "Al 0.000 -1.634 2.309", "Al -1.415 0.817 2.309", "Al -2.818 -1.627 2.308", "Al 2.818 -1.627 2.308", "Al 0.000 3.254 2.308", "Al -2.818 -1.627 -2.319", "Al 2.818 -1.627 -2.319", "Al 0.000 3.254 -2.319", "Al 0.000 0.000 4.629", "Al -4.221 -2.437 -0.014", "Al 0.000 4.874 -0.014", "Al 4.221 -2.437 -0.014", "Al 1.411 -4.076 2.311", "Al -2.824 3.260 2.311", "Al 1.410 -4.072 -2.324", "Al -2.821 3.257 -2.324", "Al -1.413 -0.816 -4.621", "Al 0.000 1.631 -4.621", "Al 1.413 -0.816 -4.621"], "at_the_reference": ["Li 0.000 0.000 0.000", "Al 1.405 0.811 -2.294", "Al 1.405 2.434 0.000", "Al 2.810 0.000 0.000", "Al -1.405 -0.811 2.294", "Al -1.405 -2.434 0.000", "Al 1.405 -0.811 2.294", "Al 0.000 -1.623 -2.294", "Al 1.405 -2.434 0.000", "Al -2.810 0.000 0.000", "Al 0.000 1.623 2.294", "Al -1.405 0.811 -2.294", "Al -1.405 2.434 0.000", "Al 2.823 1.630 2.305", "Al -2.823 -1.630 -2.305", "Al 0.000 -3.259 2.305", "Al 2.823 -1.630 -2.305", "Al -2.823 1.630 2.305", "Al 0.000 3.259 -2.305", "Al -4.231 -2.443 0.000", "Al 0.000 -4.885 0.000", "Al -4.231 2.443 0.000", "Al -4.230 -0.812 2.306", "Al 2.819 3.257 -2.306", "Al -2.818 -3.257 2.306", "Al 4.230 0.812 -2.306", "Al -1.412 -4.069 -2.306", "Al 2.819 -3.257 2.306", "Al 1.412 -4.069 -2.306", "Al 4.230 -0.812 2.306"]}, "run_times": ["r²SCAN relaxation of the perfect crystal, in VASP (1 atoms): 258 s on 16 vCPUs (AMD EPYC).", "r²SCAN relaxation of a fault, with single points of it and of the perfect crystal, in VASP (11 atoms): 968 s on 32 vCPUs (AMD EPYC).", "a search of a guest's sites and forms on the learned potential PET-MAD (132 atoms): 49 s on 16 vCPUs (AMD EPYC).", "r²SCAN runs of the wide cell without a guest, in VASP, 2 runs (132 atoms): 4,060 to 8,326 s each on 32 vCPUs (AMD EPYC).", "r²SCAN relaxation and single point of a guest at one site, in VASP, 5 runs (132 atoms): 4,573 to 8,537 s each on 32 vCPUs (AMD EPYC, Intel Xeon).", "PBEsol search for the perfect crystal's volume, in VASP (1 atoms): 50 s on 16 vCPUs (AMD EPYC).", "PBEsol single points on r²SCAN's structures, in VASP, 3 runs (132 atoms): 2,815 to 3,822 s each on 32 vCPUs (AMD EPYC).", "RPBE search for the perfect crystal's volume, in VASP (1 atoms): 55 s on 16 vCPUs (AMD EPYC).", "RPBE single points on r²SCAN's structures, in VASP, 3 runs (132 atoms): 2,851 to 3,985 s each on 32 vCPUs (AMD EPYC)."]}